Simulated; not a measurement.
{"property": "adsorption energy", "adsorbate": "BF3", "adsorbate_name": "boron trifluoride", "adsorbate_formula": "BF3", "surface": "bare Al(111)", "series": ["Adsorption of the compounds MF3 on bare Al(111), changing the central atom M", "Adsorption of BF3 on the close-packed faces of bare metals, changing the metal"], "definition": "The energy of the slab with one adsorbate, less those of the relaxed clean slab and the free adsorbate, so that a negative one means binding. It has no zero-point, thermal or spin–orbit term.", "method": "Plane-wave PAW DFT, with a dipole correction and Gaussian smearing of 0.2 eV, extrapolated to none. r²SCAN+rVV10 relaxed the slabs at a cutoff of 570 eV with a shifted 2×2 mesh, and their energies are single points with a Γ-centred 3×3 mesh. rev-vdW-DF2 and vdW-DF2 each relaxed the lowest structure and its references again, with no search of its own (so a looser form may be lower in it) and with the slab scaled to its own lattice, at 510 eV (570 for vdW-DF2). The free adsorbate is in a box, at Γ with 0.01 eV of smearing. The DFT code's cutoffs are the middle of a smooth edge, and its single points have its search for lower electronic states. The slab's runs have no spin.", "slab": "The slab was cut from the bulk crystal, with 4 atomic layers. The lowest 2 are held at the bulk's places. Its cell has 64 Al, and one adsorbate on one side, which is 0.91 per nm².", "search": "The learned potential PET-MAD with D3 and another learned potential proposed poses from 208 starts and 48 further moves. DFT took a few steps in 10 trials, and went on to relax 4. The search was for the whole molecule, and didn't look for its reactions, whose products may lie much lower. Starts were put in contact, so a barrier may lie between the gas and a structure here.", "known_errors": "Against 16 measured energies of NH₃ and small organic molecules on Cu, Ag, Au and Pt, r²SCAN+rVV10 failed our check. It missed them by 0.22 eV on average (31% of their mean), always binding too strongly, and changes between like cases by 0.22 eV (42%). The other methods' errors in the energies were 11% in rev-vdW-DF2, 34% in vdW-DF2 and 55% in RPBE (4 cases). None of those adsorbates had B or F. Against the RPA on its own structures, on Cu, Ru, Mo and TiN, r²SCAN+rVV10 bound molecules more strongly by 0.42 eV on average (44%, in 38 cases), and atoms and radicals by 0.45 eV (12%, in 17). rev-vdW-DF2 did so by 21% and 13%. In 70 random cases, two searches that were at least as thorough as this one differed by over 0.05 eV in five (by up to 1.2 eV, or about 50%), and in a sixth only one of them found a minimum with the molecule whole. So a lower structure is missed in a few per cent or more. In 25 cases, 1.3 to 2 times the area moved the energy by 0.02 eV on average (1%), and 0.19 at most. On ten metallic faces two more held layers moved CO's and O's energies by 0.06 eV on average (2%), and by 0.13 at most.", "adsorption_energy_eV": {"r²SCAN+rVV10": -0.21, "rev-vdW-DF2": -0.17, "vdW-DF2": -0.19}, "agreement": "The 3 functionals agree on the sign. They span 0.04 eV, or 19% of r²SCAN+rVV10's value.", "in_r²SCAN+rVV10": {"geometry": {"about": "A bond here is a distance within 0.4 Å of the sum of two covalent radii, or 0.3 Å with H.", "binding": "No atom of it is within bonding distance of the surface, and it has no ordinary hydrogen bond.", "pair_that_comes_nearest_to_a_bond_ang": {"adsorbate F to surface Al": 3.49}, "height_of_its_lowest_B_over_the_outermost_Al_ang": 3.45, "its_most_changed_bonds_free_and_adsorbed_ang": {"B–F": [[1.311, 1.314], [1.311, 1.314], [1.311, 1.314]]}, "largest_move_in_the_slab_but_for_H_ang": {"Al": 0.01}, "shortest_distance_to_its_periodic_images_ang": 9.01}, "parts_of_the_energy_eV": {"straining_the_slab": 0.0, "straining_the_adsorbate": 0.0, "joining_the_two_in_those_shapes": -0.21}, "rVV10's_term_within_the_whole_eV": -0.11, "bader_charges_e": {"warning": "Some basins in these runs were ill defined or lay off the nuclei, so these charges are less sure than usual.", "net_on_the_adsorbate's_atoms": -0.07}, "dipole_of_the_free_adsorbate_debye": 0.0, "work_function_clean_and_covered_eV": [4.17, 4.15], "vibrations": {"about": "Harmonic and unscaled. The slab is fixed. Modes against the surface are rough, and those under 100 cm⁻¹ aren't listed.", "free_per_cm": [1465, 1461, 886, 684, 477, 476], "adsorbed_per_cm": [1439, 1438, 876, 638, 470, 470], "change_of_zero_point_energy_on_adsorption_eV": 0.0}, "other_relaxed_structures": [{"binding": "2 of its F are each bonded to 1 Al of the surface; its B is bonded to 1 Al of the surface.", "closest_bonds": ["adsorbate F (which had bonds to 1 B) to surface Al, 1.92 Å", "adsorbate F (which had bonds to 1 B) to surface Al, 1.93 Å"], "energy_from_the_same_zero_eV": -0.01}], "structure": {"about": "In Å, from the slab's nearest atom, with z along the outward normal.", "cell_ang": [[11.281, 0.0, 0.0], [-5.641, 9.77, 0.0], [0.0, 0.0, 24.0]], "adsorbate": ["B 1.43 -0.82 3.46", "F 2.55 -0.13 3.48", "F 1.47 -2.14 3.48", "F 0.28 -0.20 3.47"], "nearest_atoms_of_the_slab": ["Al 0.00 0.00 0.00", "Al 2.82 0.00 0.00", "Al 1.41 -2.44 0.00", "Al 4.23 -2.44 0.01", "Al -1.41 -2.44 0.01", "Al 1.41 2.44 0.01", "Al 2.82 -4.88 0.01", "Al 4.23 2.44 0.01", "Al 5.64 0.00 0.01", "Al -2.82 0.00 0.01"]}}, "as_the_other_functionals_relaxed_it": {"rev-vdW-DF2": {"lattice_longer_by_percent": 1.3, "distance_from_its_F_to_Al_ang": 3.57}, "vdW-DF2": {"lattice_longer_by_percent": 2.6, "distance_from_its_F_to_Al_ang": 3.68}}, "orbital_levels_from_the_vacuum_eV": {"about": "An empty level within 1.2 eV of the vacuum is left out.", "r²SCAN+rVV10": {"free_adsorbate": {"highest_filled": -10.54}}}, "runs_below": "They are those on the slab with its adsorbate, and any that ran out of memory. The references' had like inputs, and are left out with their warnings. The first steps were stopped after six on purpose, which the DFT code can call a failure.", "run_times": ["relaxations with a learned potential, and not DFT (68 atoms): 16 s on one shared H100.", "search for poses with the learned potential PET-MAD-S 1.6.0 and D3 (68 atoms): 704 s on 16 vCPUs (AMD EPYC).", "r²SCAN+rVV10 first steps from several poses in the DFT code, 3 runs (68 atoms): 227 to 306 s each on 8 vCPUs (AMD EPYC, Intel Xeon).", "r²SCAN+rVV10 relaxation, 2 runs (68 atoms): 68 to 91 s each on 8 vCPUs (AMD EPYC, Intel Xeon).", "r²SCAN+rVV10 forces at displaced structures, for vibrations, in the DFT code (68 atoms): 954 s on 8 vCPUs (Intel Xeon).", "r²SCAN+rVV10 single point, 3 runs (68 atoms): 52 to 259 s each on 8 vCPUs (AMD EPYC, Intel Xeon).", "rev-vdW-DF2 relaxation (68 atoms): 140 s on 8 vCPUs (Intel Xeon).", "rev-vdW-DF2 single point (68 atoms): 80 s on 8 vCPUs (Intel Xeon).", "vdW-DF2 relaxation (68 atoms): 236 s on 8 vCPUs (Intel Xeon).", "vdW-DF2 single point (68 atoms): 79 s on 8 vCPUs (Intel Xeon)."]}